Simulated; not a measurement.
{"formula": "V2NiAu", "space_group": "P4/mmm", "property": "magnetic ordering temperature, exchange couplings and magnons", "method": {"name": "r²SCAN linear response, with a classical Monte Carlo", "program": "The DFT code and UppASD 6.0.2"}, "notes": ["The spins are turned slightly, with all the electrons free to relax, and the energy is mapped on E = −Σ J e·e over pairs of unit vectors, so a positive J favours parallel spins.", "The response is on a k-mesh of 2,000 points, with 52 empty bands and a smearing of 0.1 eV.", "The Curie–Weiss temperature is much rougher than an ordering temperature, and can have the wrong sign where couplings compete.", "A coupling's neighbours are the number of such pairs that an atom of its first site has, on average.", "The values leave out spin–orbit coupling.", "The remaining notes are on the crystal's structure and ground state.", "r²SCAN can give a metal moments that are too large, or that the real one lacks, and can choose the wrong order."], "caution": "Some of these results are doubtful; see the notes after them.", "structure": {"cell": {"a": 3.686, "c": 4.016}, "sites": [["V", "2e", 0, 0.5, 0.5], ["Ni", "1a", 0, 0, 0], ["Au", "1c", 0.5, 0.5, 0]], "relaxed_in": "r²SCAN", "starting_structure": "a calculated one from the Alexandria database"}, "values": {"neel_temperature_K": 553, "mean_field_temperature_K": 779, "curie_weiss_temperature_K": -1070, "model_keeps_the_order": true, "magnon_bandwidth_meV": 257, "fastest_magnon_speed_km_per_s": 78, "mean_spins_with_what_they_induce_μB": {"V": 1.77}, "chief_couplings": [{"pair": "V–V", "distance_Å": 2.61, "neighbours": 4, "spins": "opposed", "J_meV": -51.0}, {"pair": "V–V", "distance_Å": 3.69, "neighbours": 4, "spins": "parallel", "J_meV": -13.5}, {"pair": "V–V", "distance_Å": 4.02, "neighbours": 2, "spins": "parallel", "J_meV": -8.7}, {"pair": "V–V", "distance_Å": 4.79, "neighbours": 8, "spins": "opposed", "J_meV": -5.1}, {"pair": "V–V", "distance_Å": 5.45, "neighbours": 8, "spins": "parallel", "J_meV": 4.1}, {"pair": "V–V", "distance_Å": 7.08, "neighbours": 16, "spins": "opposed", "J_meV": 1.5}]}, "ground_state": {"method": "r²SCAN", "program": "dft", "energy_above_hull_meV_per_atom": 75, "magnetic_order": "antiferromagnetic"}, "notes_on_the_results": {"notes": ["With all its spins parallel, the crystal lies 69 meV per spin above this order in r²SCAN, which is far less than in the model. So its spins don't follow the model, and none of these values can be relied on.", "In this calculation it is a metal.", "All of one atom's couplings add up to: V +201 meV. In such a sum each counts as positive where it favours this order. The model fades them out between 7 and 14 Å, and each sum is of the faded ones, though the chief couplings are given whole. In the model, parallel spins lie 239 meV per spin above this order, with the structure held.", "In the model this order is stable against every small turn, so no spiral, canting or other order lies lower.", "Couplings that oppose this order cancel 37% of those that favour it. The Monte Carlo's figure is sensitive to errors in that share.", "The magnons are from linear spin-wave theory without anisotropy. The higher magnons would be broadened by the electrons' spin flips."]}, "run_times": {"this_property": ["r²SCAN single point (4 atoms, 250 k-points, spin-polarised, light settings): 9 s on 4 vCPUs (Intel Xeon).", "r²SCAN single point with exchange couplings (4 atoms, 2,000 k-points, spin-polarised): 15 min on 16 vCPUs (AMD EPYC).", "UppASD, classical Heisenberg Monte Carlo temperature scan with the model's ground state and spin waves (2 spins and 430 couplings per cell, supercells of some thousands of spins): 40 s on 16 vCPUs (AMD EPYC).", "Together these used 4.2 vCPU-hours."]}}